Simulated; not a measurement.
{"series": "Capture at the (+2/+1) level of F_i in 4H-SiC, alone and with a neighbouring defect", "what_changes": "the neighbour", "about": "These values are gathered from the members' own records, and the series may have further members that aren't given here. A pair of members is compared in the methods that have both. The methods disagree on it if two put it in opposite orders, each by more than any stated margin, and it's otherwise too close to tell if one is within that margin. Signs are counted likewise. A percentage is null where the mean size is within the margin. Agreement between methods doesn't show that they're right.", "quantities": [{"quantity": "the level above the valence band, in eV", "methods_and_checks": ["DFT, in supercells of 120 to 224 sites, with the screened hybrid HSE06, r²SCAN with 1/ε∞ of exact exchange (DD-r²SCAN), the middle-range hybrid HISS and plain r²SCAN. Each has its own band edges and its own curves, along the line between the two charges' minima. A small v is a vacancy. HSE06's levels passed their lab check, missing 55 measured ones, mostly in Si, Ge and GaN, by 0.13 eV on average (10% of the gap), while HISS's and r²SCAN's failed it. HSE06's differences within a host missed by 0.14 eV, nearly their own mean size, its only three in oxides were about 0.4 eV too shallow, and no gate oxide or silicon nitride was checked."], "members": [{"member": "B_C–F_i", "note": "It lies on the quasi-cubic site of C. Its own record has further notes. It's outside the gap in r²SCAN.", "HISS": 0.66, "r²SCAN": -0.1}, {"member": "F_C–F_i", "note": "It lies on the quasi-cubic site of C.", "DD-r²SCAN": 2.51, "HISS": 2.8, "r²SCAN": 1.84}, {"member": "F_i–F_i", "note": "+1 is never the stable charge.", "DD-r²SCAN": 1.46, "HISS": 1.62, "r²SCAN": 0.99}, {"member": "P_C–F_i", "note": "It lies on the quasi-cubic site of C. +1 is never the stable charge. Its own record has further notes."}, {"member": "Cl_C–F_i", "note": "It lies on the quasi-cubic site of C. Its own record has further notes.", "DD-r²SCAN": 2.37, "HISS": 2.66, "r²SCAN": 1.79}, {"member": "V_Si–F_i", "note": "It lies on the quasi-cubic site of Si. Its own record has further notes. In V_Si–F_i(+2), V has left its site.", "DD-r²SCAN": 0.81, "r²SCAN": 0.58}]}, {"quantity": "the mean of the two charges' relaxation energies, in eV", "methods_and_checks": ["DFT, in supercells of 120 to 224 sites, with the screened hybrid HSE06, r²SCAN with 1/ε∞ of exact exchange (DD-r²SCAN), the middle-range hybrid HISS and plain r²SCAN. Each has its own band edges and its own curves, along the line between the two charges' minima. A small v is a vacancy. These missed their lab check: 20 in HSE06, mostly in GaN, were too large by 0.17 eV on average (53% of their mean), as an offset and not a factor, though changes within a host were good to 28%."], "members": [{"member": "B_C–F_i", "note": "It lies on the quasi-cubic site of C. Its own record has further notes.", "DD-r²SCAN": 1.25, "HISS": 1.42, "r²SCAN": 1.07}, {"member": "F_C–F_i", "note": "It lies on the quasi-cubic site of C.", "r²SCAN": 0.16}, {"member": "F_i–F_i", "note": "+1 is never the stable charge.", "DD-r²SCAN": 0.51, "HISS": 0.55}, {"member": "P_C–F_i", "note": "It lies on the quasi-cubic site of C. +1 is never the stable charge. Its own record has further notes."}, {"member": "Cl_C–F_i", "note": "It lies on the quasi-cubic site of C. Its own record has further notes.", "DD-r²SCAN": 0.6, "HISS": 0.62, "r²SCAN": 0.49}, {"member": "V_Si–F_i", "note": "It lies on the quasi-cubic site of Si. Its own record has further notes. In V_Si–F_i(+2), V has left its site.", "r²SCAN": 0.35}]}, {"quantity": "the classical barrier to capturing an electron, in eV, where the level is in the gap and the curves give one under 2.5", "methods_and_checks": ["DFT, in supercells of 120 to 224 sites, with the screened hybrid HSE06, r²SCAN with 1/ε∞ of exact exchange (DD-r²SCAN), the middle-range hybrid HISS and plain r²SCAN. Each has its own band edges and its own curves, along the line between the two charges' minima. A small v is a vacancy. These missed their lab check: half of 16 in HSE06 were 0.12 to 2.3 eV where the measured activation energy is under 0.09, so a high one doesn't show that the real capture is slow."], "members": [{"member": "B_C–F_i", "note": "It lies on the quasi-cubic site of C. Its own record has further notes. HSE06's is not found, as the level stops moving."}, {"member": "F_C–F_i", "note": "It lies on the quasi-cubic site of C. HSE06's, DD-r²SCAN's, HISS's and r²SCAN's rest on an extended curve."}, {"member": "F_i–F_i", "note": "+1 is never the stable charge."}, {"member": "P_C–F_i", "note": "It lies on the quasi-cubic site of C. +1 is never the stable charge. Its own record has further notes. HSE06's and r²SCAN's rest on an extended curve."}, {"member": "Cl_C–F_i", "note": "It lies on the quasi-cubic site of C. Its own record has further notes. HSE06's is not found, as the level stops moving. In HSE06 the carrier moves to other atoms on the way to the conduction band, and the curves follow it."}, {"member": "V_Si–F_i", "note": "It lies on the quasi-cubic site of Si. Its own record has further notes. In V_Si–F_i(+2), V has left its site. HSE06's is over 2.5."}]}, {"quantity": "the classical barrier to capturing a hole, in eV, where the level is in the gap and the curves give one under 2.5", "methods_and_checks": ["DFT, in supercells of 120 to 224 sites, with the screened hybrid HSE06, r²SCAN with 1/ε∞ of exact exchange (DD-r²SCAN), the middle-range hybrid HISS and plain r²SCAN. Each has its own band edges and its own curves, along the line between the two charges' minima. A small v is a vacancy. These missed their lab check: half of 16 in HSE06 were 0.12 to 2.3 eV where the measured activation energy is under 0.09, so a high one doesn't show that the real capture is slow."], "members": [{"member": "B_C–F_i", "note": "It lies on the quasi-cubic site of C. Its own record has further notes."}, {"member": "F_C–F_i", "note": "It lies on the quasi-cubic site of C. HSE06's is over 2.5."}, {"member": "F_i–F_i", "note": "+1 is never the stable charge."}, {"member": "P_C–F_i", "note": "It lies on the quasi-cubic site of C. +1 is never the stable charge. Its own record has further notes."}, {"member": "Cl_C–F_i", "note": "It lies on the quasi-cubic site of C. Its own record has further notes."}, {"member": "V_Si–F_i", "note": "It lies on the quasi-cubic site of Si. Its own record has further notes. In V_Si–F_i(+2), V has left its site.", "HISS": 0.03, "r²SCAN": 0.06}]}]}